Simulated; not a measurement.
{"title": "On Ir(111) with an adatom, one Ir atom takes 1 acac", "sort": "ligands on a metal's adatom", "process": "A model of a step in thermal atomic layer etching. Materials and reagents are varied systematically, so this pair needn't be a known or workable etch.", "surface": "Ir(111) with an adatom. The reacting atom is the added Ir. It starts with 3 Ir as neighbours.", "notation": "Each energy is that of its equation's right side less the left, so it's negative where energy is released. What isn't in square brackets is a gas. acac is acetylacetonate.", "series": [{"series": "On metals with an adatom, a metal atom takes 1 acac", "what_changes": "the surface", "here": "Ir(111) with an adatom"}, {"series": "On a face-centred cubic metal's (111) face with an adatom, a metal atom takes 1 acac", "what_changes": "the metal", "here": "Ir"}, {"series": "On Ir(111) with an adatom, one Ir atom takes 1 of an anionic ligand", "what_changes": "the ligand", "here": "acac"}, {"series": "On Ir(111) with an adatom, one Ir atom takes one acac after another", "what_changes": "their number", "here": 1}], "method": {"slab": "The slab was cut from the crystal at r²SCAN+rVV10's lattice, with 3 atomic layers, of which the lowest is held at the bulk's places. One further atom sits where the crystal would go on. For this record DFT relaxed all but the 25 held atoms of the slab's 76 (Ir₇₆), in a periodic cell of 13.55 by 13.55 Å at 60° (1.59 nm²) that is 25 Å high.", "dft": "Plane-wave PAW DFT in our DFT code, with a cutoff of 570 eV (around which the plane waves fade out), a 3×3 mesh of k-points centred on Γ, Gaussian smearing of 0.1 eV and a dipole correction. Each gas is one molecule in a box, at the same cutoff. Structures were converged on r²SCAN+rVV10's own forces, to 0.03 eV/Å unless a doubt says otherwise, by our optimiser, in which a learned potential only chooses the next point. Each energy is then a single point with a search for lower electronic states, magnetic ones included. The values in rev-vdW-DF2 and RPBE are such single points on r²SCAN+rVV10's structures, and not those methods' own minima or saddles. RPBE has no dispersion term, so can put a state that dispersion binds, as it does a large adsorbed molecule, far too high.", "search": "Each changed surface was searched with the potential PET-MAD-S 1.6, learned from r²SCAN without spin, with D3(BJ) added, in 144 relaxations from random starts, short hot dynamics and ligands placed anew. The lowest forms were then annealed and ranked again by a second learned potential, for further starts. Only forms in which every ligand is whole and bonded to the reacting atom, and no other metal atom has moved by over 1.6 Å, were counted. Each ligand also had to be no more than 0.3 Å further from the adatom than from the terrace. Molecules' shapes and spins were searched with the learned potential OrbMol-v2. DFT relaxed the lowest one or few of each, and its own lowest is given. A lower form may exist.", "crystal": "The bulk crystal is Ir in the space group Fm-3m, relaxed in r²SCAN+rVV10, with a 21×21×21 mesh of k-points."}, "known_errors": ["This sort of step hasn't been checked against measurements on surfaces.", "A search with twice the effort and another seed led DFT to a form of one of the changed surfaces over 0.1 eV lower in 11 of 46 repeated cases (by up to 1.33 eV). Those repeats were made without any deeper search. On halides, slabs with 1.5 to 2.1 times the atoms changed 12 cases' energies by 0.076 eV on average (2.1% of their mean size), and by at most 0.22. VASP, on the same structures and where it found the same total moments, changed 26 cases' energies by 0.035 eV on average (1.3% of their mean size), and by at most 0.18. A finer k-mesh changed 24 cases' energies by 0.007 eV on average (0.2% of their mean size), and by at most 0.08.", "Molecules and crystals passed our check of the changes between like cases, against measured or tabulated enthalpies, which include the vibrations that these energies lack. r²SCAN+rVV10's mean errors, with their shares of the enthalpies' mean size, were 0.17 eV (5%) for 19 sublimations of halides, 0.10 eV (9%) for 13 gaseous dimers and adducts, 0.31 eV (33%) for 9 gas reactions that each exchange two to four F for Cl (half of it from InF₃ alone) and 0.33 eV (35%) for 4 reactions that form gaseous acetylacetonates. In the first two groups its values mostly lie above the enthalpies. On r²SCAN+rVV10's structures the four shares were 4, 8, 50 and 52% in HSE06-D3(BJ); 11, 10, 39 and 46% in rev-vdW-DF2; 43, 42, 41 and 53% in RPBE; 4, 5, 35 and 24% in ωB97M-V.", "Energies are electronic ones, extrapolated to no smearing, with no zero-point, thermal or entropy terms and no spin–orbit coupling. They hold for this slab and coverage, and the slab's size wasn't varied for this case.", "These are differences between minima. No barrier was calculated, nor any decomposition of the ligands, and each gas is the one written molecule, though some would condense or form larger ones."], "values": [{"quantity": "energy to take up the last ligand from its acid", "definition": "[the starting surface] + Hacac → [the surface with 1 acac on its Ir atom] + 0.5 H₂", "eV": {"r²SCAN+rVV10": -2.02, "rev-vdW-DF2": -1.73, "RPBE": -1.06}, "agreement": "The 2 methods with dispersion agree on the sign, and span 0.29 eV, or 14% of r²SCAN+rVV10's value. RPBE, without dispersion, has the same sign as r²SCAN+rVV10."}, {"quantity": "energy for the atom to leave with its ligands", "definition": "[the surface with 1 acac on its Ir atom] → [the surface without its Ir atom] + Ir(acac)", "eV": {"r²SCAN+rVV10": 5.68, "rev-vdW-DF2": 5.28, "RPBE": 4.21}, "agreement": "The 2 methods with dispersion agree on the sign, and span 0.40 eV, or 7% of r²SCAN+rVV10's value. RPBE, without dispersion, has the same sign as r²SCAN+rVV10."}, {"quantity": "energy of the whole removal from this site", "definition": "[the starting surface] + Hacac → [the surface without its Ir atom] + Ir(acac) + 0.5 H₂", "eV": {"r²SCAN+rVV10": 3.66, "rev-vdW-DF2": 3.55, "RPBE": 3.15}, "agreement": "The 2 methods with dispersion agree on the sign, and span 0.11 eV, or 3% of r²SCAN+rVV10's value. RPBE, without dispersion, has the same sign as r²SCAN+rVV10."}, {"quantity": "energy of the whole removal from the bulk crystal", "definition": "[one Ir atom's share of the bulk crystal] + Hacac → Ir(acac) + 0.5 H₂", "eV": {"r²SCAN+rVV10": 5.8, "rev-vdW-DF2": 5.53, "RPBE": 4.94}, "agreement": "The 2 methods with dispersion agree on the sign, and span 0.27 eV, or 5% of r²SCAN+rVV10's value. RPBE, without dispersion, has the same sign as r²SCAN+rVV10."}], "notes": ["In rev-vdW-DF2 the atoms' moments differ much from r²SCAN+rVV10's in the starting surface.", "In RPBE the atoms' moments differ much from r²SCAN+rVV10's in the starting surface."], "states": {"about": "All of these are r²SCAN+rVV10's, unless a key names another method. An atom's number is its place in the cell, and a bonded neighbour is any atom within about 1.3 times the sum of the covalent radii. Atoms' moments are Hirshfeld's. Where a molecule has no bound empty level, its LUMO is a state of its box. A d band's centre is taken from 10 eV below the Fermi level to 5 eV above. The dipole is the whole cell's, and is positive where its positive end is on top. Numbers differ from state to state. Positions are those of the reacting atom, its ligands and their bonded neighbours, or of the atoms around a vacancy, with the vacuum along +z.", "each": [{"state": "the starting surface", "formula": "Ir₇₆", "bonded_neighbours_Å": {"Ir76": "Ir64 2.47, Ir63 2.47, Ir68 2.47"}, "bonds_that_tie_it_to_the_surface_Å": {"Ir76": [2.47, 2.47, 2.47]}, "bader_charges_e": {"Ir76": -0.07}, "moments_muB": {"cell": 1.5, "Ir76": 0.87}, "work_function_eV": 5.13, "d_band_centres_from_the_fermi_level_eV": {"Ir76": -1.83}, "dipole_e_Å": 0.3, "positions_Å": "Ir63 8.08 4.66 10.39; Ir64 10.90 4.66 10.39; Ir68 9.49 7.10 10.39; Ir76 9.49 5.48 12.26"}, {"state": "the surface with 1 acac on its Ir atom", "formula": "Ir₇₆C₅H₇O₂", "other_starts_relaxed_by_dft_lie_higher_by_eV": [0.0, 0.07], "bonded_neighbours_Å": {"Ir76": "O83 2.01, O77 2.04, Ir63 2.45, Ir67 2.46, Ir68 2.53"}, "bonds_that_tie_it_to_the_surface_Å": {"Ir76": [2.45, 2.46, 2.53]}, "ligands'_bonds_to_metal_atoms_Å": ["acac: O77–Ir76 2.04, O83–Ir76 2.01"], "rise_from_its_starting_place_Å": -0.06, "bader_charges_e": {"Ir76": 0.54, "O77": -1.14, "O83": -1.13, "sum over the ligands": -0.46}, "work_function_eV": 4.27, "d_band_centres_from_the_fermi_level_eV": {"Ir76": -2.17}, "dipole_e_Å": 1.05, "positions_Å": "Ir63 8.12 4.60 10.36; Ir67 6.69 7.08 10.36; Ir68 9.59 7.10 10.37; Ir76 8.07 6.21 12.20; O77 6.71 5.48 13.53; C78 6.76 5.44 14.80; C79 5.57 4.81 15.45; C80 7.81 5.94 15.57; C81 8.94 6.55 15.04; C82 10.03 7.06 15.93; O83 9.18 6.74 13.79; H84 5.66 4.76 16.53; H85 5.43 3.80 15.05; H86 4.67 5.37 15.18; H87 7.75 5.85 16.64; H88 9.79 6.93 16.98; H89 10.20 8.12 15.72; H90 10.96 6.54 15.69"}, {"state": "Hacac", "formula": "C₅H₈O₂", "bonded_neighbours_Å": {"H1": "O8 1.03"}, "bader_charges_e": {"H1": 0.65, "O8": -1.2}}, {"state": "H₂", "formula": "H₂", "bonded_neighbours_Å": {"H1": "H2 0.74"}, "bader_charges_e": {"H1": 0.0, "H2": 0.0}}, {"state": "the surface without its Ir atom", "formula": "Ir₇₅", "work_function_eV": 5.44, "dipole_e_Å": 0.0}, {"state": "Ir(acac)", "formula": "IrC₅H₇O₂", "other_starts_relaxed_by_dft_lie_higher_by_eV": [0.0, 0.0, 0.03], "bonded_neighbours_Å": {"Ir1": "O2 1.88, O8 1.88"}, "bader_charges_e": {"Ir1": 0.52, "O2": -1.07, "O8": -1.07}, "homo_lumo_gap_eV": {"r²SCAN+rVV10": 1.89}, "positions_Å": "Ir1 9.51 6.66 7.97; O2 8.56 6.53 9.59; C3 7.67 7.43 9.84; C4 6.98 7.24 11.15; C5 7.36 8.51 9.00; C6 7.90 8.86 7.76; C7 7.42 10.06 7.01; O8 8.83 8.20 7.14; H9 6.22 8.00 11.31; H10 7.70 7.28 11.97; H11 6.51 6.26 11.18; H12 6.59 9.17 9.37; H13 7.03 9.77 6.04; H14 8.25 10.75 6.84; H15 6.64 10.58 7.56"}]}, "run_times": ["r²SCAN+rVV10 relaxation in our DFT code, with the learned potential PET-MAD choosing the steps, 4 runs (76 to 90 atoms): 741 to 1,408 s each on 32 vCPUs (AMD EPYC, Intel Xeon).", "r²SCAN+rVV10 single point in our DFT code, with a search for lower electronic states, 4 runs (76 to 90 atoms): 895 to 1,256 s each on 32 vCPUs (AMD EPYC, Intel Xeon).", "rev-vdW-DF2 single point in our DFT code, with a search for lower electronic states, 2 runs (76 to 90 atoms): 322 to 478 s each on 32 vCPUs (AMD EPYC).", "RPBE single point in our DFT code, with a search for lower electronic states (76 atoms): 606 s on 32 vCPUs (Intel Xeon).", "search for low forms with the learned potential PET-MAD and D3(BJ), 2 runs (75 to 90 atoms): 1,836 to 2,176 s each on 16 vCPUs (AMD EPYC).", "anneals by molecular dynamics, and relaxations with a learned potential, and not DFT, 2 runs (75 to 90 atoms): 46 to 109 s each on one shared H100.", "a run of our DFT code that needed more memory (90 atoms): 2,147 s on 16 vCPUs (Intel Xeon).", "RPBE single point in our DFT code, with a search for lower electronic states, 2 runs (75 to 90 atoms): 680 to 956 s each on 16 vCPUs (AMD EPYC, Intel Xeon).", "search for a molecule's low forms with the learned potential OrbMol-v2, 3 runs (2 to 15 atoms): 16 to 245 s each on 8 vCPUs (AMD EPYC).", "r²SCAN+rVV10 relaxation of a molecule in our DFT code, with the learned potential OrbMol-v2 choosing the steps, 6 runs (2 to 15 atoms): 10 to 663 s each on 16 vCPUs (AMD EPYC).", "r²SCAN+rVV10 single point of a molecule in our DFT code, with a search for lower electronic states, 3 runs (2 to 15 atoms): 37 to 173 s each on 8 vCPUs (AMD EPYC).", "rev-vdW-DF2 single point of a molecule in our DFT code, with a search for lower electronic states, 3 runs (2 to 15 atoms): 16 to 97 s each on 8 vCPUs (AMD EPYC).", "RPBE single point of a molecule in our DFT code, with a search for lower electronic states, 3 runs (2 to 15 atoms): 8 to 56 s each on 8 vCPUs (AMD EPYC).", "r²SCAN+rVV10 relaxation in our DFT code, with the learned potential PET-MAD choosing the steps (75 atoms): 229 s on 16 vCPUs (AMD EPYC).", "r²SCAN+rVV10 single point in our DFT code, with a search for lower electronic states (75 atoms): 2,100 s on 16 vCPUs (AMD EPYC).", "rev-vdW-DF2 single point in our DFT code, with a search for lower electronic states (75 atoms): 923 s on 16 vCPUs (AMD EPYC).", "r²SCAN+rVV10 single point of a molecule in our DFT code, with a search for lower electronic states, 3 runs (15 atoms): 100 to 125 s each on 16 vCPUs (AMD EPYC).", "r²SCAN+rVV10 single point of the bulk crystal in our DFT code, with a search for lower electronic states (1 atoms): 9 s on 16 vCPUs (AMD EPYC).", "rev-vdW-DF2 single point of the bulk crystal in our DFT code, with a search for lower electronic states (1 atoms): 8 s on 16 vCPUs (AMD EPYC).", "RPBE single point of the bulk crystal in our DFT code, with a search for lower electronic states (1 atoms): 6 s on 16 vCPUs (AMD EPYC)."]}